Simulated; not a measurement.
{"formula": "Ti4Ni2Ga5", "space_group": "P2/m", "property": "relaxed structure and formation energy", "method": {"name": "r²SCAN", "program": "dft", "known_error": "On magnetic metals in our tests, it missed measured formation enthalpies by 0.08 eV per atom and volumes by 2% on average. Its competing phases and elements may have used any of our builds. Put on one zero, their energies agreed within 0.13 meV per atom in nine of ten, but about one magnetic run in fifty ended in another state."}, "notes": ["A learned potential took the relaxation's first steps, and DFT finished it. No distortion of lower symmetry was looked for, except any that an order of spins or orbitals brings, so the crystal may be unstable against one.", "The hull is built from a list of measured and predicted phases of these elements, in the same method. Most of those were relaxed by a learned potential and then loosely by DFT, which in a few left the potential's cell as it was.", "In our tests the cohesive energies of 22 transition metals missed by 0.4 eV per atom on average, and a compound carries its elements' errors in proportion.", "The states at the Fermi level are averaged over about 0.1 eV.", "A label such as Ti1 counts that element's sites, in the structure's order.", "The formation energy is relative to ω-Ti (lower in r²SCAN than its usual form), ferromagnetic fcc Ni and α-Ga.", "Our list of phases has no other structure of this formula, so none was compared."], "caution": "Some of these results are doubtful; see the notes after them.", "values": {"formation_energy_eV_per_atom": -0.487, "energy_above_hull_meV_per_atom": 60, "cohesive_energy_eV_per_atom": 4.33, "band_gap_eV": 0.0, "states_at_fermi_level_per_eV_per_atom": 0.43, "unenhanced_sommerfeld_coefficient_mJ_per_K2_per_mol_of_atoms": 1.0, "density_g_per_cm3": 6.7, "volume_Å3_per_atom": 14.81, "magnetic_order": "antiferromagnetic", "kind_of_order_is_decided_in_this_method": true, "net_moment_μB_per_formula_unit": 0.0, "dimensions_of_bonding": 3, "is_polar": false, "nearest_neighbours_Å": {"Ni–Ni": 2.46, "Ni–Ga": 2.49, "Ti–Ni": 2.52, "Ga–Ga": 2.6}, "neighbours": {"Ti1": "4 Ni (2 at 2.55 and 2 at 2.58 Å), 6 Ga (2 at 2.78, 2 at 2.82 and 2 at 2.84 Å) and 4 Ti (2 at 2.89, 1 at 3.43 and 1 at 3.47 Å)", "Ti2": "2 Ni at 2.52 Å, 8 Ga at 2.73 to 2.89 Å and 3 Ti (2 at 2.89 and 1 at 3.24 Å)", "Ni": "3 Ni (1 at 2.46 and 2 at 2.89 Å), 2 Ga at 2.49 and 2.51 Å and 6 Ti (2 at 2.52, 2 at 2.55 and 2 at 2.58 Å)", "Ga1": "6 Ga (2 at 2.60, 2 at 2.65 and 2 at 2.89 Å) and 4 Ti at 2.77 Å", "Ga2": "1 Ni at 2.51 Å, 4 Ga (1 at 2.65, 1 at 2.72 and 2 at 2.89 Å) and 6 Ti (2 at 2.78, 2 at 2.82 and 2 at 2.89 Å)", "Ga3": "1 Ni at 2.49 Å, 4 Ga (1 at 2.60, 1 at 2.72 and 2 at 2.89 Å) and 6 Ti (2 at 2.73, 2 at 2.81 and 2 at 2.84 Å)"}, "lowest_mixture_of_other_formulas": [{"formula": "TiNiGa", "space_group": "P-62m", "share_of_atoms": 0.545, "formation_energy_eV_per_atom": -0.58, "structure_is_from": "the Materials Project"}, {"formula": "Ti2Ga3", "space_group": "P4/m", "share_of_atoms": 0.455, "formation_energy_eV_per_atom": -0.507, "structure_is_from": "the Materials Project"}], "energy_above_that_mixture_meV_per_atom": 60}, "structure": {"cell": {"a": 6.639, "b": 2.887, "c": 8.522, "beta": 94.5}, "sites": [["Ti", "2m", 0.2542, 0, 0.5557], ["Ti", "2m", 0.3297, 0, 0.1262], ["Ni", "2n", 0.4324, 0.5, 0.3617], ["Ga", "1b", 0, 0.5, 0], ["Ga", "2n", 0.0547, 0.5, 0.3116], ["Ga", "2n", 0.32, 0.5, 0.8425]], "relaxed_in": "r²SCAN", "before_relaxation": {"source": "a calculated one from the Alexandria database", "space_group": "P2/m", "cell": {"a": 6.698, "b": 2.952, "c": 8.475, "beta": 94.37}, "sites": [["Ti", "2m", 0.2587, 0, 0.5595], ["Ti", "2m", 0.3231, 0, 0.1298], ["Ni", "2n", 0.4287, 0.5, 0.3641], ["Ga", "1b", 0, 0.5, 0], ["Ga", "2n", 0.0508, 0.5, 0.3171], ["Ga", "2n", 0.3281, 0.5, 0.8471]]}}, "notes_on_the_results": {"notes": ["Only some starts reach its moments, and DFT often gives such a metal moments that the real one lacks, so this one's may not be real."]}, "run_times": {"relaxation_and_ground_state": ["The learned potential PET-OMat, first guess at the structure, which DFT may not use (11 atoms): 7 s on 4 vCPUs (Intel Xeon).", "r²SCAN single point, 7 runs (11 atoms): from 19 s to 26 s (both of those: 60 k-points, spin-polarised) on 4 vCPUs (Intel Xeon), summing to 2.7 min.", "r²SCAN single point, 24 runs: from 9 s (11 atoms, 192 k-points, spin-polarised, light settings) to 2.0 min (44 atoms, 48 k-points, spin-polarised, light settings) on 16 vCPUs, summing to 12 min.", "r²SCAN relaxation, 5 runs (spin-polarised): from 24 s (11 atoms, 264 k-points, 5 steps) to 76 s (11 atoms, 264 k-points, 8 steps) on 16 vCPUs, summing to 4.7 min.", "r²SCAN single point with band energies (22 atoms, 270 k-points, bands at 203 k-points, spin-polarised): 2.4 min on 16 vCPUs (Intel Xeon).", "Together these used 5.3 vCPU-hours."]}}